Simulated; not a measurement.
{"material": "amorphous SiO₂/largely crystalline HfO₂ with an oxide layer of 50% Mo and 50% Pr", "family": "dipole layers between amorphous silica and largely crystalline hafnia", "design": {"dopant": "Pr", "codopant": "Mo", "share": 50}, "added_cations_1e14_per_cm2": {"Mo": 3.63, "Pr": 3.63}, "method": "Learned potentials made this structure. NEP89 quenched the two films, and PET-MAD relaxed them, and then, with every mass set to 25 u, melted the middle of the stack at 5000 K, held it at 3200 K for 4.5 ps, cooled it to 1400 K in 9 ps and then to 100 K, and relaxed it. r²SCAN in our DFT code at 500 eV (PAW, Γ point, dipole correction) then relaxed it for up to 12 steps, towards 0.12 eV/Å. Atoms tagged 0 stayed where the potentials put them, and those tagged 2 moved as one body. The undoped stacks' and crystalline oxides' values were calculated beforehand in our DFT code, with the same PAW files. A threshold shift is the vacuum step of a blank, which is the same stack with a layer of HfO₂, less this stack's. The learned potential is poor for open 4f shells, so it melted La in place of Pr, and only the DFT relaxation tells the two apart. There Pr is trivalent, with its 4f electrons held in the core, so their levels are left out of the gap.", "check_against_measurements": "This method missed its check: for six elements, differences between mean shifts were 0.32 V off, where 0.25 was allowed and predicting no change gives 0.44. That supports a large change's direction, and not its size. The other quantities are unchecked. No measured shift was compared for Mo. No measured shift was compared for Pr.", "limits": "There is no silicon channel, gate metal or fixed charge, and the layer was put at the interface by hand. The potentials have no explicit long-range electrostatics. PET-MAD's energies favour large dipoles more than r²SCAN's do, so it probably exaggerates differences between layers. The slab's free faces can set its gap. The melt's height is fixed by an assumed volume for each oxide, which the added thickness mostly repeats.", "note": "This is one small glass. Its step scatters from glass to glass by 0.6 to 1.2 V, depending on the layer, so only the mean of many is a prediction. A state's shares are as our DFT code divides it among the atoms, and another division would give other shares.", "caution": "Some of these results are doubtful; see the notes after them.", "zero_of_the_shifts": "The blank only adds HfO₂ to HfO₂, which should shift nothing, yet its vacuum step lies 0.26 ± 0.05 V from that of the stack with no layer, for an unknown cause. So the zero of these shifts is unsure by about that much, and those from the blank were mostly more negative than the measured ones.", "threshold_shift_of_all_cells_V": {"mean": -0.447, "standard_error": 0.077, "cells": 127, "mean_from_the_stack_with_no_layer": -0.185}, "r2SCAN": {"vacuum_step_hafnia_less_silica_eV": -1.041, "slab_gap_eV": 2.319, "highest_filled_state_shares": {"O": 0.95, "Si": 0.0, "Hf": 0.04, "Mo": 0.0, "Pr": 0.0}, "lowest_empty_state_shares": {"O": 0.38, "Si": 0.0, "Hf": 0.02, "Mo": 0.6, "Pr": 0.01}, "threshold_shift_V": -0.577, "largest_force_left_eV_per_angstrom": 0.239, "dopants": {"Mo": {"effective_coordination_number": 4.04, "oxygen_bond_angstrom": 1.793, "share_of_its_oxygens_on_Si": 0.06, "share_of_its_oxygens_on_Hf": 0.5}, "Pr": {"effective_coordination_number": 5.46, "oxygen_bond_angstrom": 2.415, "share_of_its_oxygens_on_Si": 0.3, "share_of_its_oxygens_on_Hf": 0.65}}, "Si_O_Si_bridges": 43, "oxygens_on_one_Si": 10, "O_O_bonds": 0}, "structure_from_the_learned_potentials": {"cell_angstrom": [10.5, 10.5, 31.0], "elements": "O O O O O O Si Si O Si Si O Si Si O O O Si O O O O O Si O Si O O O O O O Si O O Si Si Si O Si O O O O Si O O O Si O O Si Si Si O Si O O O Si O Si O O O Si O O O Si O O O Hf O Hf O O Hf O O O O O Hf Hf O O O O O O Hf O Hf O O O O Hf O O O O O O Hf Hf Hf Hf O O Hf O O O Hf Hf O O O Hf O O O Hf Hf Hf O Hf O O O Hf Hf O O Hf O O O O O Hf O Mo Pr O Mo Pr O O O Mo O O O O O O O O Mo Pr O O O O Pr O", "tags": "01001011010111000000111110000110010111011001010100001110001000111111111121122112221212221211211211112221111212112222212221212222212112111211211111111111111111111111111111", "positions_angstrom": [[6.141, 8.973, 7.782], [8.098, 2.288, 13.399], [9.391, 1.949, 9.542], [10.166, 5.298, 6.736], [0.936, 7.672, 10.287], [6.963, 2.756, 8.895], [8.34, 3.194, 9.616], [4.669, 7.657, 14.758], [1.742, 6.793, 5.964], [4.599, 8.901, 10.973], [8.683, 5.002, 7.342], [8.998, 0.485, 11.62], [8.614, 3.582, 12.55], [3.94, 1.54, 15.298], [5.403, 3.307, 6.937], [3.148, 7.397, 8.141], [1.824, 9.548, 8.466], [3.17, 6.574, 6.737], [3.683, 3.306, 8.915], [4.172, 9.455, 9.532], [6.113, 9.251, 11.466], [3.124, 1.971, 18.22], [9.235, 6.433, 11.282], [3.504, 3.351, 10.532], [4.454, 7.26, 10.836], [0.199, 6.823, 6.487], [8.494, 9.266, 7.058], [4.538, 7.1, 6.008], [6.724, 8.22, 5.487], [4.404, 1.291, 13.726], [3.917, 1.917, 11.195], [7.877, 6.436, 7.121], [0.592, 8.653, 9.052], [1.968, 3.665, 10.93], [10.077, 9.801, 9.536], [9.044, 0.423, 10.013], [0.208, 7.067, 11.612], [6.715, 8.972, 12.971], [7.638, 0.006, 9.297], [7.841, 6.278, 12.082], [2.424, 0.937, 15.408], [3.407, 5.007, 6.988], [8.854, 4.558, 8.916], [7.963, 4.98, 13.131], [5.357, 8.448, 6.426], [7.558, 7.594, 12.954], [4.016, 9.436, 6.768], [5.368, 7.906, 16.263], [8.147, 7.855, 6.276], [7.968, 3.675, 6.657], [6.979, 1.038, 6.949], [7.304, 10.127, 7.77], [3.475, 0.934, 12.408], [5.198, 5.837, 10.414], [7.605, 10.171, 13.583], [4.506, 4.257, 7.904], [0.11, 7.644, 7.889], [5.345, 5.358, 8.817], [5.423, 8.798, 13.893], [3.329, 9.028, 8.216], [9.567, 7.525, 5.508], [6.842, 2.643, 7.285], [7.896, 3.456, 11.122], [10.081, 0.747, 14.088], [3.121, 7.994, 14.803], [8.72, 0.763, 13.193], [4.421, 4.583, 11.113], [1.121, 5.833, 12.156], [6.689, 6.002, 10.995], [1.203, 4.23, 12.243], [0.094, 8.233, 12.675], [3.616, 9.805, 11.994], [10.249, 3.456, 25.511], [3.278, 9.146, 20.148], [1.976, 6.62, 17.222], [10.247, 10.146, 23.986], [4.997, 9.028, 23.698], [3.487, 7.659, 21.426], [1.69, 6.345, 21.311], [4.997, 6.306, 23.499], [4.998, 3.777, 23.689], [6.745, 3.457, 25.508], [10.395, 10.484, 21.754], [8.497, 9.032, 23.693], [4.886, 1.171, 21.468], [6.747, 4.895, 23.979], [10.25, 6.262, 25.451], [10.245, 1.013, 25.462], [3.28, 2.398, 21.393], [1.496, 9.027, 23.694], [8.497, 5.609, 19.923], [9.973, 3.648, 14.878], [1.496, 7.554, 25.082], [4.587, 0.174, 19.678], [5.182, 1.512, 18.203], [8.498, 3.782, 23.697], [6.124, 2.35, 20.499], [1.661, 7.936, 19.759], [6.615, 4.918, 21.77], [5.048, 6.331, 21.452], [5.005, 1.056, 23.502], [8.497, 6.309, 23.496], [3.244, 8.702, 25.513], [8.571, 3.059, 19.904], [0.714, 2.356, 19.813], [9.974, 7.985, 18.283], [6.856, 4.135, 19.829], [1.497, 2.308, 25.087], [8.343, 6.965, 21.389], [4.996, 7.556, 25.085], [0.226, 8.034, 15.613], [1.637, 9.678, 17.376], [10.249, 4.893, 23.979], [3.248, 6.26, 25.455], [1.502, 6.304, 23.497], [10.245, 8.704, 25.51], [3.247, 10.141, 23.985], [1.001, 2.175, 14.523], [6.746, 6.263, 25.454], [6.748, 8.705, 25.511], [8.498, 1.061, 23.502], [1.303, 1.148, 18.1], [1.499, 3.774, 23.693], [6.551, 0.003, 21.904], [3.248, 3.454, 25.51], [3.248, 4.892, 23.98], [8.496, 7.559, 25.081], [4.999, 2.309, 25.084], [3.25, 1.012, 25.454], [10.193, 4.28, 19.918], [1.493, 1.054, 23.504], [6.524, 7.631, 21.572], [3.192, 10.332, 21.874], [6.747, 10.147, 23.986], [1.672, 1.359, 21.413], [1.705, 10.486, 19.863], [4.78, 5.572, 17.078], [8.498, 2.308, 25.088], [7.102, 7.754, 18.214], [10.498, 4.94, 21.789], [6.752, 1.014, 25.462], [0.831, 2.472, 16.669], [10.351, 7.559, 21.542], [0.035, 9.076, 20.235], [3.892, 3.142, 15.651], [5.452, 7.064, 17.884], [1.532, 9.305, 13.897], [8.379, 9.459, 16.532], [8.202, 9.464, 18.198], [8.277, 0.988, 20.969], [1.927, 1.053, 12.852], [6.98, 0.22, 18.529], [5.926, 3.328, 18.131], [0.912, 8.013, 17.184], [4.248, 8.055, 18.682], [5.002, 0.892, 16.339], [10.321, 4.544, 17.832], [8.5, 8.818, 20.224], [3.293, 5.197, 21.889], [9.719, 0.035, 18.765], [5.567, 5.826, 19.488], [10.203, 3.554, 12.26], [9.275, 3.757, 16.525], [2.556, 4.352, 17.633], [8.545, 2.276, 16.933], [7.892, 4.864, 16.364], [1.585, 5.148, 19.678], [5.107, 6.172, 14.323], [5.859, 4.347, 15.22], [1.887, 3.705, 13.606]]}, "structure_after_r2SCAN": {"cell_angstrom": [10.5, 10.5, 31.0], "elements": "O O O O O O Si Si O Si Si O Si Si O O O Si O O O O O Si O Si O O O O O O Si O O Si Si Si O Si O O O O Si O O O Si O O Si Si Si O Si O O O Si O Si O O O Si O O O Si O O O Hf O Hf O O Hf O O O O O Hf Hf O O O O O O Hf O Hf O O O O Hf O O O O O O Hf Hf Hf Hf O O Hf O O O Hf Hf O O O Hf O O O Hf Hf Hf O Hf O O O Hf Hf O O Hf O O O O O Hf O Mo Pr O Mo Pr O O O Mo O O O O O O O O Mo Pr O O O O Pr O", "tags": "01001011010111000000111110000110010111011001010100001110001000111111111121122112221212221211211211112221111212112222212221212222212112111211211111111111111111111111111111", "positions_angstrom": [[6.141, 8.973, 7.782], [8.114, 2.258, 13.389], [9.391, 1.949, 9.542], [10.166, 5.298, 6.736], [0.947, 7.635, 10.255], [6.963, 2.756, 8.895], [8.341, 3.191, 9.613], [4.636, 7.496, 14.683], [1.742, 6.793, 5.964], [4.576, 8.844, 10.964], [8.683, 5.002, 7.342], [9.011, 0.48, 11.624], [8.625, 3.557, 12.538], [3.913, 1.126, 15.282], [5.403, 3.307, 6.937], [3.148, 7.397, 8.141], [1.824, 9.548, 8.466], [3.17, 6.574, 6.737], [3.683, 3.306, 8.915], [4.172, 9.455, 9.532], [6.067, 9.208, 11.512], [3.149, 1.313, 18.187], [9.248, 6.396, 11.263], [3.497, 3.309, 10.536], [4.44, 7.208, 10.804], [0.199, 6.823, 6.487], [8.494, 9.266, 7.058], [4.538, 7.1, 6.008], [6.724, 8.22, 5.487], [4.402, 1.091, 13.692], [3.861, 1.864, 11.221], [7.877, 6.436, 7.121], [0.592, 8.653, 9.052], [1.978, 3.678, 10.938], [10.077, 9.801, 9.536], [9.046, 0.421, 10.018], [0.212, 7.058, 11.592], [6.702, 8.93, 13.006], [7.638, 0.006, 9.297], [7.86, 6.261, 12.071], [2.389, 0.538, 15.436], [3.407, 5.007, 6.988], [8.854, 4.558, 8.916], [7.96, 4.948, 13.105], [5.357, 8.448, 6.426], [7.583, 7.576, 12.94], [4.016, 9.436, 6.768], [5.311, 7.467, 16.212], [8.147, 7.855, 6.276], [7.968, 3.675, 6.657], [6.979, 1.038, 6.949], [7.304, 10.127, 7.77], [3.422, 0.808, 12.388], [5.209, 5.798, 10.42], [7.595, 10.152, 13.578], [4.506, 4.257, 7.904], [0.11, 7.644, 7.889], [5.345, 5.358, 8.817], [5.458, 8.708, 13.984], [3.329, 9.028, 8.216], [9.567, 7.525, 5.508], [6.842, 2.643, 7.285], [7.883, 3.417, 11.121], [10.096, 0.688, 14.114], [3.098, 7.857, 14.765], [8.742, 0.722, 13.205], [4.472, 4.506, 11.127], [1.123, 5.833, 12.183], [6.694, 5.977, 11.0], [1.206, 4.225, 12.264], [0.064, 8.271, 12.585], [3.551, 9.696, 11.972], [10.057, 2.637, 25.35], [3.13, 8.383, 19.958], [1.894, 5.886, 17.039], [10.055, 9.327, 23.825], [4.806, 8.209, 23.537], [3.296, 6.871, 21.233], [1.514, 5.558, 21.131], [4.805, 5.487, 23.338], [4.806, 2.958, 23.528], [6.554, 2.638, 25.348], [10.245, 9.719, 21.562], [8.305, 8.212, 23.532], [4.726, 0.352, 21.315], [6.556, 4.076, 23.818], [10.058, 5.443, 25.29], [10.053, 0.194, 25.302], [3.129, 1.59, 21.277], [1.305, 8.208, 23.533], [8.268, 4.854, 19.955], [10.022, 3.408, 14.926], [1.305, 6.735, 24.922], [4.443, -0.614, 19.516], [5.194, 0.806, 18.182], [8.306, 2.962, 23.536], [5.975, 1.467, 20.254], [1.527, 7.2, 19.513], [6.249, 4.004, 21.624], [4.855, 5.559, 21.292], [4.813, 0.236, 23.341], [8.306, 5.49, 23.335], [3.053, 7.883, 25.352], [8.399, 2.274, 19.871], [0.588, 1.624, 19.65], [9.894, 7.316, 18.032], [6.694, 3.379, 19.767], [1.306, 1.488, 24.926], [8.232, 6.316, 21.269], [4.805, 6.736, 24.925], [0.244, 7.377, 15.386], [1.52, 9.055, 17.14], [10.058, 4.074, 23.819], [3.056, 5.441, 25.294], [1.31, 5.485, 23.336], [10.054, 7.885, 25.349], [3.056, 9.322, 23.824], [1.092, 2.088, 14.601], [6.555, 5.444, 25.293], [6.556, 7.886, 25.35], [8.307, 0.242, 23.341], [1.355, 0.592, 17.905], [1.308, 2.955, 23.532], [6.358, -0.826, 21.756], [3.057, 2.635, 25.349], [3.057, 4.073, 23.819], [8.305, 6.74, 24.92], [4.807, 1.49, 24.923], [3.058, 0.193, 25.293], [10.027, 3.491, 19.756], [1.302, 0.235, 23.344], [6.367, 6.805, 21.469], [3.01, 9.527, 21.707], [6.556, 9.328, 23.826], [1.508, 0.579, 21.255], [1.59, 9.78, 19.638], [4.809, 5.018, 16.72], [8.306, 1.489, 24.927], [7.098, 6.979, 18.055], [10.356, 4.142, 21.62], [6.56, 0.195, 25.301], [0.998, 2.213, 16.749], [10.266, 6.833, 21.363], [-0.077, 8.337, 20.009], [3.738, 2.732, 15.579], [5.414, 6.407, 17.71], [1.428, 9.172, 14.048], [8.263, 8.754, 16.303], [8.131, 8.719, 17.972], [8.122, 0.13, 20.787], [1.912, 0.943, 12.918], [6.878, -0.559, 18.372], [5.615, 2.735, 18.117], [0.888, 7.323, 16.975], [4.16, 7.316, 18.544], [4.989, 0.432, 16.239], [9.555, 4.041, 17.796], [8.382, 8.079, 20.077], [3.1, 4.406, 21.71], [9.544, -0.703, 18.608], [5.338, 5.103, 19.29], [10.202, 3.568, 12.241], [8.899, 3.252, 16.338], [2.982, 3.713, 17.726], [8.514, 1.624, 16.672], [7.391, 4.089, 15.903], [1.374, 4.406, 19.46], [4.993, 6.079, 14.014], [5.493, 4.036, 14.578], [1.895, 3.648, 13.605]]}, "notes_on_the_results": {"known_limit": "Where our DFT code holds a lanthanide's 4f shell in the core, it uses pslibrary's PAW files with an added f projector. That projector was set by agreement with VASP, so a repeat in VASP isn't wholly independent. "}, "run_times": ["melt and quench of 2 cells with the learned potential PET-MAD, 64 runs (170 atoms): 4,188 to 8,327 s each on 4 vCPUs (AMD EPYC).", "r²SCAN relaxation in our DFT code, 128 runs (170 atoms): 178 to 1,289 s each on 16 vCPUs (AMD EPYC, Intel Xeon).", "HSE06 single point in our DFT code, 4 runs (170 atoms): 519 to 1,327 s each on 16 vCPUs (AMD EPYC, Intel Xeon)."]}